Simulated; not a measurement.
{"formula": "Sb4Se3S3", "space_group": "Pmc2_1", "property": "electronic permittivity and Born charges", "method": {"name": "HSE06 perturbation theory, with the ions held, on the structure from r²SCAN+rVV10", "program": "dft", "known_error": "In our tests of HSE06 on 19 crystals without moments, the electronic permittivity was typically 2% from the measured one, and at worst 35% too low."}, "notes": ["Those differ slightly, which adds to the error of any difference between the runs, and can by itself fail a check.", "The structure's stability wasn't tested in HSE06.", "The values leave out spin–orbit coupling.", "The remaining notes are on the crystal's structure and ground state.", "Without spin–orbit coupling, a narrow gap in r²SCAN+rVV10 of a compound of Sb, Te, Hg or Tl can be too wide as well as too narrow."], "caution": "Some of these results are doubtful; see the notes after them.", "structure": {"cell": {"a": 3.913, "b": 11.407, "c": 11.611}, "sites": [["Sb", "2a", 0, 0.0885, 0], ["Sb", "2a", 0, 0.2937, 0.3222], ["Sb", "2b", 0.5, 0.2098, 0.6225], ["Sb", "2b", 0.5, 0.4212, 0.9395], ["Se", "2a", 0, 0.049, 0.6869], ["Se", "2a", 0, 0.3815, 0.5285], ["Se", "2b", 0.5, 0.1233, 0.4152], ["S", "2a", 0, 0.3099, 0.8472], ["S", "2b", 0.5, 0.1968, 0.0932], ["S", "2b", 0.5, 0.4454, 0.2651]], "relaxed_in": "r²SCAN+rVV10", "starting_structure": "a calculated one from the Materials Project"}, "values": {"electronic_permittivity": null, "refractive_index": null, "principal_refractive_indices": null, "birefringence": null, "reflectance_below_the_gap": null, "electronic_polarisability_Å3_per_formula_unit": null, "electronic_permittivity_tensor": null, "born_charges_e": null}, "ground_state": {"method": "r²SCAN+rVV10", "program": "dft", "energy_above_hull_meV_per_atom": 7, "magnetic_order": "none"}, "notes_on_the_results": {"notes": ["The numbers that follow are only as calculated, and are too unsure to count as results. The response to a field didn't converge with the k-points of our usual mesh, and a run on a finer one gave no result.", "Electronic permittivity ε∞, with the ions held: 14.44 along a, 13.16 along b and 7.91 along c, with a mean of 11.84. Well below the gap and above the vibrations, the mean gives a refractive index of 3.440, and the birefringence is 0.987.", "Born charges in e, as means over directions, with their range over an element's sites: Sb +4.63 to +4.94, Se −3.13 to −2.77, S −3.65 to −3.07.", "Where the gap without exact exchange is narrow or closed, as it is here, HSE06's electronic permittivity can be far off."]}, "run_times": {"this_property": ["HSE06 single point (20 atoms, 20 k-points): 49 s on 16 vCPUs (AMD EPYC).", "HSE06 DFPT permittivity and Born charges with their ground state (20 atoms, 20 k-points): 33 min on 32 vCPUs (AMD EPYC).", "r²SCAN DFPT permittivity and Born charges with their ground state (20 atoms, 20 k-points): 4.3 min on 16 vCPUs (AMD EPYC).", "r²SCAN DFPT permittivity and Born charges with their ground state (20 atoms, 40 k-points, 160-point k-mesh for the density and further k-points of its own for the field's response): 30 min on 4 vCPUs (Intel Xeon Platinum 8375C).", "HSE06 DFPT permittivity and Born charges with their ground state, unfinished (20 atoms, 81 k-points): 10 h on 32 vCPUs (AMD EPYC).", "Together these used 341 vCPU-hours."]}}